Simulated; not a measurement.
{"material": "amorphous Sb₂₀Te₆₆Se₁₄", "family": "selector and phase-change alloys", "design": {"base": "Te", "second": "Sb", "second_percent": 20, "third": "Se", "third_percent": 14, "fourth": null, "fourth_percent": 0}, "nominal_atomic_percent": {"Sb": 20.0, "Se": 14.0, "Te": 66.0}, "method": "A learned potential (a NEP) made 4 melts of about 100 atoms at 1400 K. The DFT code then cooled them on r²SCAN+rVV10's own forces, from 1200 to 300 K at 14 K/ps under 0.3 GPa, at Γ, with large-core PAW datasets, a cutoff of 300 eV, a smearing of 0.15 eV, steps of 10 fs and a loose convergence of the electrons. It then relaxed the atoms and the volume at 0 K, with its usual datasets. The load was chosen to bring six trial glasses near their measured densities when a learned potential cooled them. So fast a quench leaves more disorder than a real glass has, and the composition may really crystallise or unmix. The DFT code calculated the cells in r²SCAN+rVV10 at Γ, without spin. A cell counts as relaxed if no force is over 0.15 eV/Å. A learned potential proposes how the ions follow a strain or a field, and directions in which it slides are pinned. That can leave one cell's modulus a fifth too high. The moduli are Voigt's averages, an upper bound. Neighbours are counted within 0.4 Å of the sum of their covalent radii but not across four-membered rings, and their means are over the atoms. The mean bond length averages each kind of bond's median. The formation energy is from the elements' crystals, in the same build and at the same cutoff but on their own k-meshes, with no correction. The electrons' responses are plain r²SCAN's. ε∞ and the Born charges are by perturbation theory, on a shifted 2×2×2 mesh. The spectrum is the DFT code's, of independent electrons on a 2×2×2 mesh, with the empty bands raised by HSE06's shift. Tauc's line is fitted where α is 100,000 to 400,000 per cm. The index is at 1550 nm, from that spectrum alone. The index leaves out the defects' absorption, below the Tauc gap or under 0.25 eV in r²SCAN. From that cut up to the foot of the range of Tauc's fit, or to 0.2 eV above the cut if that is higher, ε₂ is capped by a curve of Tauc's form, (1 − cut/E)², which is scaled to meet the spectrum there, so that ε₂ falls to zero with no step. That shape is a choice. The index's standard error holds the cut and the cap still. A nearly gapless cell's index can be a fifth from the others'. The gap between a cell's HSE06 levels is left out where its gap at Γ in r²SCAN+rVV10 is under 0.25 eV, as such a cell may have a lower state with spin. In plain r²SCAN the mean gap of the cells whose HSE06 gaps are given is 0.47 eV at Γ, but 0.29 eV on the spectrum's mesh, so a gap at Γ can overstate a cell's band gap.", "check_against_measurements": "None of these values has been checked against measurements.", "density_g_per_cm3": {"mean": 5.652, "standard_error": 0.043, "cells": 4}, "youngs_modulus_gpa": null, "refractive_index": {"mean": 4.531, "standard_error": 0.156, "cells": 4}, "tauc_gap_ev": {"mean": 0.704, "standard_error": 0.032, "cells": 4}, "mean_coordination": {"mean": 2.38, "standard_error": 0.054, "cells": 4}, "mean_bond_length_angstrom": {"mean": 2.796, "standard_error": 0.014, "cells": 4}, "formation_energy_ev_per_atom": {"mean": 0.031, "standard_error": 0.001, "cells": 4}, "reuss_lower_bound_on_youngs_modulus_gpa": null, "neighbours": {"Sb": {"Sb": {"number": 0.025, "median_distance_angstrom": 2.884}, "Se": {"number": 1.038, "median_distance_angstrom": 2.624}, "Te": {"number": 2.138, "median_distance_angstrom": 2.885}}, "Se": {"Sb": {"number": 1.482, "median_distance_angstrom": 2.624}, "Se": {"number": 0.071, "median_distance_angstrom": 2.382}, "Te": {"number": 0.482, "median_distance_angstrom": 2.599}}, "Te": {"Sb": {"number": 0.648, "median_distance_angstrom": 2.885}, "Se": {"number": 0.102, "median_distance_angstrom": 2.599}, "Te": {"number": 1.455, "median_distance_angstrom": 2.824}}}, "spectrum": {"note": "Near and below the gap it includes the defect states that so fast a quench leaves. There one cell's transition can dominate, and so coarse a mesh can exaggerate it.", "photon_energy_ev": [0.2, 0.7, 1.2, 1.7, 2.2, 2.7, 3.2, 3.7], "epsilon_2": [0.0, 2.697, 7.922, 15.417, 19.334, 19.839, 16.687, 13.182]}, "each_cells_hse06_gap_between_levels_at_gamma_ev": [0.362, 0.928, 0.763, null], "hse06_shift_of_the_spectrum_ev": 0.288, "each_cells_refractive_index": [4.415, 4.728, 4.823, 4.125], "notes_on_the_results": {"why_null": "Values of youngs_modulus_gpa and reuss_lower_bound_on_youngs_modulus_gpa that aren't known to be sound are left out.", "remarks": ["Cell 1 gave no response to a field. Its gap in r²SCAN is under 0.25 eV, at Γ or on a 2×2×2 mesh, which is too narrow for a response to a field.", "Cell 3 gave no ions' response. The learned potential, which proposes the ions' moves, kept sliding into other minima.", "Cell 4 gave no response to a field. Its gap in r²SCAN is under 0.25 eV, at Γ or on a 2×2×2 mesh, which is too narrow for a response to a field.", "HSE06's highest filled and lowest empty levels at Γ may be a defect's.", "HSE06's shift is how much further apart it puts the six levels on each side of the gap, on average, than r²SCAN does.", "Tauc's line is fitted to the cells' mean r²SCAN spectrum of independent electrons, raised by HSE06's shift, where α is 100,000 to 400,000 cm⁻¹.", "The cells that have a spectrum have a mean density of 5.652 g/cm³.", "These cells' mean spectrum absorbs at the index's wavelength (α is about 30,000 cm⁻¹, before any cap), so that figure is the real part.", "The index depends on the place and the shape of its cut. With a linear ramp from 0.2 eV below the cut to 0.2 eV above it, in place of the cap, it would be 4.530."]}, "run_times": ["melt and quench on a learned NEP in LAMMPS, and an anneal on PET-MAD-S 1.6, of which only 4 hot melts are used here, 6 runs (100 atoms): 613 to 881 s each on 4 vCPUs (Intel Xeon).", "r²SCAN+rVV10 dynamics in the DFT code, for one of a quench's four stages, 16 runs (100 atoms): 175 to 302 s each on one H100.", "r²SCAN+rVV10 relaxation, 4 runs (100 atoms): 134 to 275 s each on 8 vCPUs (AMD EPYC).", "r²SCAN optical spectrum and HSE06 levels in the DFT code, 4 runs (100 atoms): 143 to 523 s each on 16 vCPUs (AMD EPYC, Intel Xeon).", "r²SCAN+rVV10 elastic constants in the DFT code, with the ions' moves proposed by the learned potential PET-MAD-S 1.6, 4 runs (100 atoms): 207 to 408 s each on 16 vCPUs (AMD EPYC, Intel Xeon).", "r²SCAN response to a field in the DFT code, 2 runs (100 atoms): 35 to 48 s each on one H100.", "r²SCAN+rVV10 force constants in the DFT code, along moves proposed by the learned potential PET-MAD-S 1.6 (100 atoms): 126 s on 16 vCPUs (AMD EPYC).", "r²SCAN+rVV10 force constants in the DFT code, with no result: 132 s on 16 vCPUs (Intel Xeon)."]}